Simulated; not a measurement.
{"material": "amorphous Zn₃₉Sn₃₃Ge₂₈ oxide", "family": "amorphous oxide semiconductors", "design": {"base": "Sn", "second": "Ge", "second_percent": 28, "third": "Zn", "third_percent": 39, "fourth": null, "fourth_percent": 0}, "nominal_atomic_percent": {"Ge": 10.73, "O": 61.69, "Sn": 12.64, "Zn": 14.94}, "method": "One cell of this glass, which learned potentials quenched from the melt and DFT then relaxed. One cell's values scatter about the glass's. Springs kept the hot anions from pairing. So fast a quench leaves more disorder than a real glass has, and the composition may really crystallise or unmix. VASP then calculated the cells in r²SCAN+rVV10 at one k-point, without spin. A cell counts as relaxed if no force is over 0.15 eV/Å. A learned potential proposes how the ions follow a strain or a field, and directions in which it slides are pinned. That can leave one cell's modulus a fifth too high. The moduli are Voigt's averages, an upper bound. Neighbours are counted within 1.32 times the cation's usual distance to its three nearest anions, and their means are over the cations. The mean bond length averages each kind of bond's median. The formation energy is from the elements' crystals and molecules, whose runs had their own cutoff and k-meshes, with no correction. The electrons' responses are plain r²SCAN's. ε∞ is from our DFT code, by perturbation theory on a 3×3×3 mesh, with the cells as VASP had relaxed them. The ions' part of κ is VASP's, with Born charges from a finite field at one k-point. The spectrum is VASP's, of independent electrons on a 3×3×3 mesh, with the empty bands raised by HSE06's shift. Tauc's line is fitted where α is 30,000 to 200,000 per cm, and no gap is given where it ends well below the cells' lowest transitions. The index is at 633 nm, from our DFT code's ε∞, with that spectrum's dispersion.", "check_against_measurements": {"summary": "Against measurements on dense films and bulk glasses of oxides and oxynitrides, this method's mean error, and its root-mean-square error in a change, were: density 1% low and 5% (45 cases); Young's modulus 18% low and 21% (29 cases); index 1% high and 3% (34 cases); dielectric constant κ 3% low and 37% (76 cases); Tauc gap 13% low and 23% (31 cases, and 1 with no value). Over amorphous materials of all sorts, they were 1% high and 2% for 50 bond lengths, and 1% high and 13% for 53 coordination numbers. No formation energy or thermal conductivity was compared. Those cases had ε∞ from VASP's finite field at one k-point, so the index and κ with our DFT code's ε∞ haven't been compared with measurements.", "properties": {"density": {"bar": "met", "least_change_taken_as_resolved": "12%"}, "Young's modulus": {"bar": "missed, with an error in a change of 21% (23% among films), against a bar of 11% and 64% for predicting no change", "least_change_taken_as_resolved": "26%"}, "refractive index": {"bar": "missed, with an error in a change of 4.1% among films, against a bar of 3.5% and 19% for predicting no change", "least_change_taken_as_resolved": "7%"}, "dielectric constant κ": {"bar": "missed, with an error in a change of 37% (45% among films), against a bar of 15% and 90% for predicting no change", "least_change_taken_as_resolved": "57%"}, "mean bond length": {"bar": "missed, with an error in a change of 2.7% among films, against a bar of 2% and 22% for predicting no change", "least_change_taken_as_resolved": "4%"}, "mean coordination number": {"bar": "missed, with an error in a change of 13% (15% among films), against a bar of 10% and 69% for predicting no change", "least_change_taken_as_resolved": "17%"}}}, "atoms_in_the_cell": {"Ge": 11, "O": 63, "Sn": 13, "Zn": 15}, "density_g_per_cm3": 5.73, "youngs_modulus_gpa": 101.973, "mean_coordination": 5.0, "mean_bond_length_angstrom": 1.983, "formation_energy_ev_per_atom": -1.709, "static_dielectric_constant": 13.269, "refractive_index": 2.01, "bulk_modulus_gpa": 103.101, "shear_modulus_gpa": 38.188, "electronic_dielectric_constant": 3.892, "hse06_gap_between_levels_at_gamma_ev": 2.771, "failures": [], "structure_from_the_learned_potential": {"cubic_cell_side_angstrom": 10.815, "positions_angstrom": {"Ge": [[8.054, 8.214, 5.969], [4.896, 7.473, 1.426], [9.211, 3.966, 9.46], [7.391, 7.533, 10.346], [1.683, 8.021, 1.338], [9.835, 10.295, 7.855], [0.772, 0.913, 2.826], [5.058, 9.433, 5.158], [0.711, 7.628, 7.263], [6.125, 6.311, 7.936], [6.501, 2.243, 10.14]], "O": [[10.087, 8.543, 7.701], [2.707, 8.403, 2.73], [0.554, 10.328, 3.887], [3.652, 7.919, 0.28], [4.735, 2.41, 2.584], [6.479, 8.418, 4.819], [0.347, 2.303, 3.765], [2.064, 7.807, 8.364], [0.092, 4.5, 5.183], [5.999, 4.308, 3.761], [8.475, 4.798, 2.146], [8.735, 9.507, 4.756], [7.478, 6.572, 6.56], [10.46, 0.375, 1.445], [5.865, 4.635, 7.307], [2.932, 0.326, 6.09], [9.07, 7.622, 0.048], [5.537, 8.011, 7.629], [4.515, 10.725, 4.097], [7.87, 9.434, 7.336], [6.888, 1.562, 0.947], [0.46, 2.718, 0.918], [4.066, 2.247, 7.515], [2.657, 5.419, 4.279], [2.973, 3.894, 1.531], [0.235, 5.097, 2.332], [0.769, 10.67, 7.445], [5.561, 8.95, 2.193], [8.439, 4.348, 4.963], [7.605, 3.598, 10.029], [7.105, 0.29, 3.544], [6.722, 0.893, 9.045], [4.723, 5.961, 9.113], [9.173, 0.816, 6.829], [2.333, 0.874, 2.113], [9.047, 4.078, 7.681], [4.755, 6.23, 2.639], [4.878, 2.926, 10.112], [8.138, 9.861, 1.342], [1.275, 2.605, 6.982], [8.559, 2.316, 3.082], [4.352, 0.118, 0.661], [2.404, 4.514, 9.692], [6.353, 2.146, 5.251], [7.502, 6.394, 9.06], [10.119, 5.03, 10.509], [9.866, 10.581, 9.636], [2.107, 1.074, 9.806], [10.12, 2.449, 9.212], [10.796, 7.95, 2.165], [3.968, 10.123, 8.546], [8.162, 7.284, 2.81], [3.077, 5.064, 7.089], [0.189, 5.992, 7.405], [6.385, 6.757, 0.739], [1.165, 8.168, 5.601], [5.688, 10.633, 6.351], [1.321, 9.342, 0.242], [6.605, 9.077, 10.028], [3.384, 3.021, 4.79], [1.477, 6.518, 0.432], [9.461, 7.259, 5.303], [3.782, 8.369, 5.571]], "Sn": [[9.612, 6.322, 1.524], [1.969, 4.144, 5.795], [2.396, 1.088, 7.843], [6.046, 9.969, 8.284], [9.851, 3.831, 3.47], [6.581, 2.291, 3.133], [1.297, 4.475, 0.59], [9.423, 5.493, 6.279], [3.976, 4.309, 3.192], [4.457, 1.501, 5.553], [4.096, 4.096, 8.53], [7.466, 9.132, 3.086], [0.244, 1.238, 10.477]], "Zn": [[10.188, 2.432, 7.18], [1.368, 10.196, 5.578], [9.993, 9.332, 0.481], [3.63, 8.389, 7.526], [6.204, 10.405, 0.679], [8.612, 0.871, 1.819], [2.826, 6.502, 9.667], [3.662, 2.021, 0.948], [6.646, 4.11, 5.665], [6.894, 5.773, 2.819], [7.818, 0.487, 5.442], [2.654, 7.31, 4.39], [3.099, 9.962, 10.333], [10.471, 8.523, 4.09], [3.634, 10.263, 2.416]]}}, "structure_relaxed_by_dft": {"cubic_cell_side_angstrom": 10.787, "positions_angstrom": {"Ge": [[8.072, 8.214, 5.965], [4.872, 7.453, 1.429], [9.179, 3.962, 9.428], [7.372, 7.505, 10.325], [1.671, 8.01, 1.336], [9.765, 10.27, 7.826], [0.777, 0.917, 2.817], [5.056, 9.399, 5.14], [0.712, 7.6, 7.246], [6.115, 6.299, 7.919], [6.475, 2.249, 10.123]], "O": [[10.04, 8.514, 7.633], [2.714, 8.385, 2.717], [0.564, 10.299, 3.873], [3.646, 7.912, 0.263], [4.71, 2.395, 2.559], [6.491, 8.392, 4.819], [0.364, 2.312, 3.76], [2.052, 7.804, 8.361], [0.073, 4.463, 5.19], [5.966, 4.287, 3.749], [8.449, 4.758, 2.117], [8.74, 9.499, 4.747], [7.478, 6.578, 6.563], [10.437, 0.366, 1.446], [5.857, 4.617, 7.299], [2.92, 0.315, 6.071], [9.056, 7.59, 0.044], [5.53, 8.005, 7.619], [4.5, 10.698, 4.087], [7.86, 9.448, 7.337], [6.886, 1.575, 0.96], [0.426, 2.713, 0.922], [4.069, 2.243, 7.496], [2.617, 5.391, 4.247], [2.951, 3.891, 1.514], [0.234, 5.084, 2.339], [0.752, 10.644, 7.445], [5.552, 8.916, 2.208], [8.397, 4.37, 4.927], [7.57, 3.608, 10.003], [7.065, 0.276, 3.532], [6.705, 0.901, 9.027], [4.708, 5.954, 9.095], [9.151, 0.843, 6.789], [2.333, 0.879, 2.088], [9.011, 4.065, 7.65], [4.712, 6.205, 2.637], [4.847, 2.924, 10.096], [8.125, 9.828, 1.341], [1.301, 2.601, 6.988], [8.541, 2.287, 3.118], [4.36, 0.114, 0.643], [2.38, 4.488, 9.646], [6.34, 2.136, 5.237], [7.495, 6.354, 9.049], [10.094, 5.028, 10.479], [9.81, 10.552, 9.612], [2.109, 1.086, 9.803], [10.088, 2.443, 9.192], [10.77, 7.929, 2.159], [3.941, 10.118, 8.513], [8.144, 7.246, 2.8], [3.085, 5.07, 7.049], [0.192, 5.959, 7.394], [6.364, 6.725, 0.747], [1.184, 8.144, 5.59], [5.665, 10.601, 6.343], [1.312, 9.328, 0.23], [6.583, 9.05, 10.005], [3.372, 3.006, 4.776], [1.482, 6.499, 0.439], [9.453, 7.229, 5.267], [3.797, 8.31, 5.551]], "Sn": [[9.584, 6.298, 1.523], [1.958, 4.135, 5.78], [2.411, 1.061, 7.839], [6.023, 9.955, 8.271], [9.818, 3.818, 3.463], [6.555, 2.274, 3.116], [1.277, 4.461, 0.576], [9.388, 5.483, 6.265], [3.951, 4.286, 3.176], [4.445, 1.492, 5.543], [4.079, 4.092, 8.502], [7.462, 9.099, 3.084], [0.238, 1.225, 10.45]], "Zn": [[10.182, 2.439, 7.147], [1.34, 10.178, 5.578], [9.967, 9.302, 0.469], [3.617, 8.356, 7.498], [6.204, 10.373, 0.695], [8.604, 0.875, 1.813], [2.812, 6.49, 9.647], [3.64, 2.017, 0.911], [6.626, 4.093, 5.657], [6.869, 5.741, 2.808], [7.814, 0.521, 5.406], [2.651, 7.28, 4.369], [3.095, 9.929, 10.305], [10.473, 8.491, 4.076], [3.637, 10.248, 2.402]]}}, "run_times": ["r²SCAN response to a field in our DFT code, 4 runs (99 to 102 atoms): 29 to 33 s each on one H100."]}